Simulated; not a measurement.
{"material": "amorphous Si₅₁B₃₅La₁₄ oxide", "family": "silicate glasses and oxynitrides", "design": {"base": "Si", "second": "La", "second_percent": 14, "third": "B", "third_percent": 35, "fourth": null, "fourth_percent": 0, "nitrogen": 0}, "nominal_atomic_percent": {"B": 12.7, "La": 5.08, "O": 63.7, "Si": 18.51}, "method": "One cell of this glass, which learned potentials quenched from the melt and DFT then relaxed. One cell's values scatter about the glass's. Springs kept the hot anions from pairing. So fast a quench leaves more disorder than a real glass has, and the composition may really crystallise or unmix. VASP then calculated the cells in r²SCAN+rVV10 at one k-point, without spin. A cell counts as relaxed if no force is over 0.15 eV/Å. A learned potential proposes how the ions follow a strain or a field, and directions in which it slides are pinned. That can leave one cell's modulus a fifth too high. The moduli are Voigt's averages, an upper bound. Neighbours are counted within 1.32 times the cation's usual distance to its three nearest anions, and their means are over the cations. The mean bond length averages each kind of bond's median. The formation energy is from the elements' crystals and molecules, whose runs had their own cutoff and k-meshes, with no correction. The electrons' responses are plain r²SCAN's. The spectrum is of independent electrons on a finer mesh, with the empty bands raised by HSE06's shift. Tauc's line is fitted where α is 30,000 to 200,000 per cm, and no gap is given where it ends well below the cells' lowest transitions. The index is at 633 nm, from ε∞ in a finite field, with that spectrum's dispersion.", "check_against_measurements": {"summary": "Against measurements on dense films and bulk glasses of oxides and oxynitrides, this method's mean error, and its root-mean-square error in a change, were: density 1% low and 5% (45 cases); Young's modulus 18% low and 21% (29 cases); index 1% high and 3% (34 cases); dielectric constant κ 3% low and 37% (76 cases); Tauc gap 13% low and 23% (31 cases, and 1 with no value). Over amorphous materials of all sorts, they were 1% high and 2% for 50 bond lengths, and 1% high and 13% for 53 coordination numbers. No formation energy or thermal conductivity was compared.", "properties": {"density": {"bar": "met", "least_change_taken_as_resolved": "12%"}, "Young's modulus": {"bar": "missed, with an error in a change of 21% (23% among films), against a bar of 11% and 64% for predicting no change", "least_change_taken_as_resolved": "26%"}, "refractive index": {"bar": "missed, with an error in a change of 4.1% among films, against a bar of 3.5% and 19% for predicting no change", "least_change_taken_as_resolved": "7%"}, "dielectric constant κ": {"bar": "missed, with an error in a change of 37% (45% among films), against a bar of 15% and 90% for predicting no change", "least_change_taken_as_resolved": "57%"}, "Tauc gap": {"bar": "missed, with an error in a change of 23%, against a bar of 9% and 39% for predicting no change", "least_change_taken_as_resolved": "26%"}, "mean bond length": {"bar": "missed, with an error in a change of 2.7% among films, against a bar of 2% and 22% for predicting no change", "least_change_taken_as_resolved": "4%"}, "mean coordination number": {"bar": "missed, with an error in a change of 13% (15% among films), against a bar of 10% and 69% for predicting no change", "least_change_taken_as_resolved": "17%"}}}, "atoms_in_the_cell": {"B": 13, "La": 5, "O": 63, "Si": 18}, "density_g_per_cm3": 2.862, "youngs_modulus_gpa": 43.787, "mean_coordination": 4.111, "mean_bond_length_angstrom": 1.777, "formation_energy_ev_per_atom": -2.927, "static_dielectric_constant": 6.336, "refractive_index": 1.571, "tauc_gap_ev": 6.656, "bulk_modulus_gpa": 28.362, "shear_modulus_gpa": 17.618, "electronic_dielectric_constant": 2.439, "hse06_gap_between_levels_at_gamma_ev": 5.844, "failures": [], "structure_from_the_learned_potential": {"cubic_cell_side_angstrom": 11.098, "positions_angstrom": {"B": [[6.404, 6.022, 4.927], [3.469, 5.832, 2.134], [7.148, 2.965, 7.727], [9.415, 7.784, 1.744], [10.247, 3.951, 6.223], [3.338, 8.085, 0.915], [10.114, 10.154, 2.132], [8.146, 2.225, 5.601], [1.27, 0.883, 5.089], [3.01, 1.995, 7.928], [10.308, 8.662, 6.407], [1.676, 4.085, 1.983], [6.987, 3.724, 4.062]], "La": [[8.146, 2.897, 10.361], [7.779, 9.145, 4.709], [2.992, 7.501, 7.804], [10.305, 2.908, 3.467], [0.864, 6.558, 4.455]], "O": [[5.197, 8.586, 8.804], [8.642, 0.849, 9.674], [2.842, 6.984, 1.507], [9.471, 2.863, 5.857], [1.766, 2.154, 4.901], [3.221, 6.073, 3.608], [10.568, 4.778, 5.21], [6.147, 2.537, 8.649], [1.633, 9.083, 8.772], [0.181, 7.294, 9.906], [3.99, 9.965, 3.878], [7.02, 4.763, 4.908], [8.493, 0.783, 5.652], [2.599, 9.264, 0.975], [0.205, 10.27, 1.505], [9.888, 9.993, 6.53], [5.633, 0.829, 10.5], [4.149, 6.379, 9.413], [3.861, 3.867, 4.842], [9.056, 5.923, 10.582], [10.999, 0.775, 4.986], [1.725, 2.37, 8.046], [2.876, 4.579, 1.718], [5.346, 3.077, 0.695], [6.977, 10.229, 2.837], [0.36, 4.974, 11.003], [1.541, 9.095, 3.454], [4.882, 5.699, 1.808], [5.129, 6.092, 5.513], [7.833, 2.637, 4.211], [10.188, 8.056, 5.221], [6.654, 7.024, 10.377], [7.12, 4.918, 0.808], [10.566, 1.208, 7.592], [9.375, 0.187, 2.391], [0.796, 4.551, 2.923], [5.594, 11.058, 8.037], [1.252, 2.949, 1.214], [6.539, 9.119, 6.569], [7.227, 1.337, 1.316], [6.195, 3.686, 2.963], [2.321, 0.292, 2.554], [10.73, 8.029, 7.539], [8.12, 3.702, 8.273], [7.075, 2.495, 6.467], [2.053, 10.92, 5.386], [4.521, 8.185, 0.247], [10.137, 9.672, 9.662], [10.526, 7.103, 1.314], [7.625, 9.583, 8.974], [10.856, 3.904, 7.456], [3.693, 1.579, 9.014], [9.581, 8.924, 2.512], [7.043, 7.067, 4.454], [8.153, 7.349, 1.479], [3.675, 2.04, 6.731], [4.749, 0.597, 1.811], [2.604, 8.348, 5.66], [10.908, 2.694, 9.847], [8.232, 10.119, 0.398], [4.186, 1.448, 4.179], [2.507, 5.77, 6.065], [9.784, 3.201, 1.052]], "Si": [[2.604, 9.543, 4.66], [3.394, 2.401, 5.191], [5.652, 1.488, 0.862], [0.148, 2.539, 8.243], [10.6, 6.321, 10.952], [5.129, 7.462, 10.032], [5.764, 4.397, 1.599], [7.692, 6.351, 0.271], [0.054, 3.406, 0.216], [3.876, 0.305, 3.104], [1.678, 9.964, 2.06], [3.718, 5.467, 5.036], [8.672, 10.376, 9.919], [0.121, 8.658, 8.995], [5.27, 1.206, 8.97], [7.843, 10.962, 1.754], [9.954, 0.484, 6.273], [6.29, 9.582, 8.055]]}}, "structure_relaxed_by_dft": {"cubic_cell_side_angstrom": 11.087, "positions_angstrom": {"B": [[6.412, 6.013, 4.913], [3.462, 5.837, 2.125], [7.127, 2.954, 7.703], [9.414, 7.793, 1.76], [10.221, 3.943, 6.212], [3.334, 8.088, 0.915], [10.106, 10.166, 2.14], [8.119, 2.202, 5.574], [1.276, 0.879, 5.089], [3.003, 1.988, 7.915], [10.319, 8.644, 6.402], [1.672, 4.077, 1.981], [6.967, 3.707, 4.05]], "La": [[8.112, 2.912, 10.345], [7.764, 9.137, 4.702], [2.942, 7.452, 7.818], [10.296, 2.888, 3.452], [0.861, 6.546, 4.437]], "O": [[5.194, 8.57, 8.797], [8.631, 0.863, 9.679], [2.826, 6.984, 1.498], [9.446, 2.858, 5.826], [1.774, 2.148, 4.888], [3.23, 6.078, 3.598], [10.558, 4.776, 5.204], [6.125, 2.535, 8.629], [1.659, 9.096, 8.795], [0.193, 7.302, 9.91], [3.98, 9.942, 3.873], [7.021, 4.747, 4.898], [8.482, 0.767, 5.632], [2.594, 9.267, 0.967], [0.198, 10.275, 1.498], [9.868, 9.966, 6.512], [5.637, 0.821, 10.485], [4.132, 6.373, 9.431], [3.87, 3.867, 4.812], [9.059, 5.933, 10.58], [10.992, 0.768, 4.977], [1.713, 2.351, 8.012], [2.872, 4.572, 1.717], [5.353, 3.084, 0.667], [6.959, 10.237, 2.839], [0.365, 4.968, 11.008], [1.527, 9.1, 3.449], [4.874, 5.706, 1.778], [5.135, 6.083, 5.505], [7.805, 2.609, 4.182], [10.206, 8.024, 5.219], [6.647, 7.007, 10.37], [7.132, 4.919, 0.829], [10.541, 1.193, 7.581], [9.365, 0.214, 2.413], [0.78, 4.547, 2.913], [5.6, 11.042, 8.022], [1.24, 2.931, 1.223], [6.576, 9.093, 6.584], [7.221, 1.35, 1.313], [6.161, 3.689, 2.957], [2.321, 0.303, 2.561], [10.767, 8.034, 7.54], [8.099, 3.698, 8.249], [7.047, 2.475, 6.444], [2.05, 10.901, 5.393], [4.526, 8.191, 0.259], [10.132, 9.673, 9.658], [10.528, 7.105, 1.336], [7.612, 9.575, 9.004], [10.823, 3.889, 7.453], [3.68, 1.557, 9.003], [9.573, 8.935, 2.529], [7.044, 7.055, 4.415], [8.154, 7.355, 1.485], [3.681, 2.055, 6.723], [4.741, 0.606, 1.804], [2.587, 8.326, 5.661], [10.908, 2.687, 9.837], [8.256, 10.123, 0.42], [4.2, 1.434, 4.186], [2.507, 5.752, 6.054], [9.762, 3.203, 1.05]], "Si": [[2.592, 9.526, 4.662], [3.404, 2.406, 5.181], [5.645, 1.49, 0.853], [0.143, 2.523, 8.231], [10.607, 6.326, 10.958], [5.123, 7.46, 10.033], [5.754, 4.399, 1.586], [7.691, 6.353, 0.28], [0.049, 3.395, 0.215], [3.882, 0.299, 3.104], [1.674, 9.97, 2.051], [3.723, 5.465, 5.024], [8.671, 10.38, 9.924], [0.143, 8.671, 9.005], [5.261, 1.199, 8.957], [7.836, 10.97, 1.764], [9.942, 0.467, 6.259], [6.293, 9.564, 8.061]]}}, "run_times": ["melt and quench on the learned potential PET-MAD-S 1.6 (with VASP's single points, to correct its pressure), 6 runs (99 to 102 atoms): 5,632 to 7,061 s each on 4 vCPUs (AMD EPYC).", "r²SCAN+rVV10 relaxation in VASP, 6 runs (99 to 102 atoms): 254 to 2,240 s each on 16 vCPUs (AMD EPYC, Intel Xeon).", "r²SCAN response to a field in VASP, 4 runs (99 to 102 atoms): 885 to 1,916 s each on 16 vCPUs (AMD EPYC, Intel Xeon).", "r²SCAN+rVV10 force constants in VASP, 4 runs (99 to 102 atoms): 544 to 781 s each on 16 vCPUs (AMD EPYC, Intel Xeon).", "r²SCAN+rVV10 elastic constants in VASP, 6 runs (99 to 102 atoms): 915 to 1,192 s each on 16 vCPUs (AMD EPYC, Intel Xeon).", "HSE06 levels in VASP, 4 runs (99 to 102 atoms): 130 to 228 s each on 16 vCPUs (AMD EPYC, Intel Xeon).", "r²SCAN optical spectrum in VASP, 4 runs (99 to 102 atoms): 359 to 1,158 s each on 16 vCPUs (AMD EPYC)."]}